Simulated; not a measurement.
{"title": "P in place of Ge, by its depth in H-covered Ge(111)", "sort": "surface segregation", "process": "epitaxy on Ge from the vapour, or its doping, pretreatment or contamination", "equation": "P (deep) + Ge (shallow) → P (shallow) + Ge (deep)", "surface": "H-covered Ge(111): unreconstructed. Each dangling bond bears H.", "series": [{"series": "surface segregation, as the crystal changes (dopant: P; face: (111); cover: H)", "what_changes": "the crystal", "here": "Ge"}, {"series": "surface segregation, as the face changes (dopant: P; crystal: Ge; cover: H)", "what_changes": "the face", "here": "(111)"}, {"series": "surface segregation, as the dopant changes (crystal: Ge; face: (111); cover: H)", "what_changes": "the dopant", "here": "P"}], "method": {"slab": "The slab has 12 atomic layers, and was built at the bulk's r²SCAN+rVV10 lattice constants. Its lowest two layers are held, as is the underside's ending of H. The top's reconstruction and cover were chosen, and weren't tested against others. The dopant was relaxed from the lattice's sites. No other form, such as an interstitial, was searched for. For this record DFT relaxed all but the 27 held atoms of the slab's 126 (Ge₁₀₇PH₁₈), in a periodic cell of 12.00 by 12.00 Å at 120° (1.25 nm²) that is 32.5 Å high.", "dft": "Plane-wave PAW DFT in our DFT code, with a cutoff of 510 eV (around which the plane waves fade out), a 2×2 mesh of k-points shifted from Γ by 0.5 and 0.5 of a step, Gaussian smearing of 0.02 eV and a dipole correction. Each gas is one molecule in a box, at the same cutoff. Structures were converged on r²SCAN+rVV10's own forces, to 0.03 eV/Å unless a doubt says otherwise, by our optimiser, in which a learned potential only chooses the next point. Each energy is then a single point with a search for lower electronic states, magnetic ones included. The values in HSE06-D3(BJ), rev-vdW-DF2 and RPBE are such single points on r²SCAN+rVV10's structures, and not those methods' own minima or saddles. RPBE has no dispersion term, so can put a state that dispersion binds, as it does a large adsorbed molecule, far too high.", "search": "Each slab was relaxed by DFT from the built lattice, with no search for rebuilt forms, so a lower form may exist."}, "known_errors": ["This sort of step missed our check against measurements. Against 6 measured segregation enthalpies on Si(001) and Ge(001), r²SCAN+rVV10 was off by 0.29 eV on average (53% of their mean size), and too low in 4. On the same structures the error was 0.30 eV (53%) in HSE06-D3(BJ), 0.26 eV (47%) in rev-vdW-DF2, 0.28 eV (51%) in RPBE. Of 9 differences over 0.3 eV between those cases, r²SCAN+rVV10 had the right sign in 8, and was off by 0.39 eV (72%) on average. The references are all one laboratory's, from growth that may not have reached equilibrium, and no compound was checked.", "On our structures, mostly of non-metals, VASP's single points repeated 133 of r²SCAN+rVV10's barriers to 0.008 eV on average (1% of their mean size), and 159 reaction energies to 0.012 eV (1%). A finer k-mesh moved such values by under 0.01 eV on average (under 1%), and by 0.17 eV at most.", "Segregation energies can depend more on the k-mesh than that average, where the dopant gives a carrier. A dopant can also give its carrier to the surface's own states, and its energy then needn't have levelled off by the deep reference's layer.", "Energies are electronic ones, extrapolated to no smearing, with no zero-point, thermal or entropy terms and no spin–orbit coupling. They hold for this slab and coverage, and the slab's size wasn't varied for this case."], "values": [{"quantity": "segregation energy to the top atomic layer", "definition": "The neutral slab's energy with the P atom there, less that with it in the eighth atomic layer, so it's negative where the shallower site is favoured. There is one P atom to 125 Å² of the face, so neither state is the dilute bulk's. In a covered site the P atom starts bonded to that site's H.", "eV": {"r²SCAN+rVV10": -0.16, "HSE06-D3(BJ)": -0.21, "rev-vdW-DF2": -0.08, "RPBE": -0.07}, "agreement": "The slab's 3 methods with dispersion agree on the sign, and span 0.13 eV, or 81% of r²SCAN+rVV10's value. RPBE, without dispersion, has the same sign as r²SCAN+rVV10."}, {"quantity": "segregation energy to the second atomic layer", "definition": "As for the value before, at this site.", "eV": {"r²SCAN+rVV10": -0.03, "HSE06-D3(BJ)": -0.08, "rev-vdW-DF2": 0.04, "RPBE": 0.09}, "agreement": "The slab's 3 methods with dispersion disagree on the sign, and span 0.12 eV."}, {"quantity": "segregation energy to the third atomic layer", "definition": "As for the value before, at this site.", "eV": {"r²SCAN+rVV10": -0.01, "HSE06-D3(BJ)": -0.06, "rev-vdW-DF2": 0.07, "RPBE": 0.12}, "agreement": "The slab's 3 methods with dispersion disagree on the sign, and span 0.13 eV."}, {"quantity": "segregation energy to the fourth atomic layer", "definition": "As for the value before, at this site.", "eV": {"r²SCAN+rVV10": 0.03, "HSE06-D3(BJ)": 0.0, "rev-vdW-DF2": 0.06, "RPBE": 0.08}, "agreement": "The slab's 3 methods with dispersion span 0.06 eV."}, {"quantity": "segregation energy to the top atomic layer, with that site's H gone to the gas as ½ H₂", "definition": "The energy of the slab with a bare P atom in its top layer and of half a H₂ molecule, less that of the wholly covered slab with the P atom in the eighth atomic layer.", "eV": {"r²SCAN+rVV10": -0.89, "HSE06-D3(BJ)": -0.96, "rev-vdW-DF2": -0.79, "RPBE": -0.98}, "agreement": "The slab's 3 methods with dispersion agree on the sign, and span 0.17 eV, or 19% of r²SCAN+rVV10's value. RPBE, without dispersion, has the same sign as r²SCAN+rVV10."}], "notes": ["In HSE06-D3(BJ) the total moment of 5 of the states doesn't fit the number of electrons, since levels are partly filled over the k-points. A state with a gap may lie lower in that method."], "states": {"about": "All of these are r²SCAN+rVV10's, unless a key names another method. An atom's number is its place in the cell, and a bonded neighbour is any atom within about 1.3 times the sum of the covalent radii, which at a saddle can be a mere contact. Bader's charges are left out where their basins were doubtful, and on a slab with covalent bonds between like atoms, where their signs can mislead. Löwdin's are on another scale, and are too positive by the electrons that their orbitals miss, as their mean shows. A slab's gap and edges are those of the whole thin slab at its k-points, surface states and underside included, so they aren't the material's own. Those points omit Γ, so they can overstate even the slab's gap, and serve only to compare states. Where a molecule has no bound empty level, its LUMO is a state of its box. The dipole is the whole cell's, and is positive where its positive end is on top.", "each": [{"state": "P in the top atomic layer", "formula": "Ge₁₀₇PH₁₈", "forms_relaxed_by_dft": 1, "bonded_neighbours_Å": {"P5": "H125 1.42, Ge17 2.40, Ge14 2.40, Ge18 2.40"}, "loewdin_charges_e": {"P5": 0.12, "mean of all atoms": 0.03}, "gap_eV": {"r²SCAN+rVV10": 0.0, "HSE06-D3(BJ)": 0.0}, "dipole_e_Å": 0.16, "positions_Å": "P5 2.03 5.75 24.34; Ge14 1.95 3.40 23.84; Ge17 0.01 6.93 23.81; Ge18 4.03 7.00 23.84; H125 2.03 5.76 25.76"}, {"state": "P in the second atomic layer", "formula": "Ge₁₀₇PH₁₈", "forms_relaxed_by_dft": 1, "bonded_neighbours_Å": {"P14": "Ge23 2.37, Ge1 2.39, Ge5 2.39, Ge2 2.40"}, "loewdin_charges_e": {"P14": 0.06, "mean of all atoms": 0.03}, "gap_eV": {"r²SCAN+rVV10": 0.0, "HSE06-D3(BJ)": 0.0}, "dipole_e_Å": 0.13, "positions_Å": "Ge1 0.07 2.28 24.52; Ge2 3.94 2.34 24.53; Ge5 2.06 5.72 24.52; P14 1.99 3.47 23.73; Ge23 2.01 3.46 21.36"}, {"state": "P in the third atomic layer", "formula": "Ge₁₀₇PH₁₈", "forms_relaxed_by_dft": 1, "bonded_neighbours_Å": {"P23": "Ge14 2.36, Ge28 2.41, Ge32 2.41, Ge31 2.42"}, "loewdin_charges_e": {"P23": 0.05, "mean of all atoms": 0.03}, "gap_eV": {"r²SCAN+rVV10": 0.0, "HSE06-D3(BJ)": 0.0}, "dipole_e_Å": 0.11, "positions_Å": "Ge14 2.00 3.46 23.66; P23 2.03 3.45 21.30; Ge28 1.95 1.14 20.61; Ge31 0.02 4.61 20.60; Ge32 3.99 4.67 20.61"}, {"state": "P in the fourth atomic layer", "formula": "Ge₁₀₇PH₁₈", "forms_relaxed_by_dft": 1, "bonded_neighbours_Å": {"P31": "Ge40 2.41, Ge26 2.42, Ge22 2.42, Ge23 2.42"}, "loewdin_charges_e": {"P31": 0.05, "mean of all atoms": 0.03}, "gap_eV": {"r²SCAN+rVV10": 0.0, "HSE06-D3(BJ)": 0.0}, "dipole_e_Å": 0.08, "positions_Å": "Ge22 -1.98 3.42 21.37; Ge23 1.96 3.49 21.36; Ge26 0.04 6.93 21.37; P31 -0.03 4.64 20.59; Ge40 0.00 4.62 18.18"}, {"state": "P in the eighth atomic layer", "formula": "Ge₁₀₇PH₁₈", "forms_relaxed_by_dft": 1, "bonded_neighbours_Å": {"P68": "Ge77 2.41, Ge55 2.43, Ge59 2.43, Ge56 2.43"}, "loewdin_charges_e": {"P68": 0.05, "mean of all atoms": 0.03}, "gap_eV": {"r²SCAN+rVV10": 0.0, "HSE06-D3(BJ)": 0.0}, "dipole_e_Å": -0.05, "positions_Å": "Ge55 0.02 2.28 14.85; Ge56 3.96 2.34 14.85; Ge59 2.03 5.77 14.85; P68 1.97 3.48 14.04; Ge77 2.01 3.46 11.63"}, {"state": "P in the top atomic layer, without that site's H", "formula": "Ge₁₀₇PH₁₇", "forms_relaxed_by_dft": 1, "bonded_neighbours_Å": {"P5": "Ge14 2.39, Ge18 2.39, Ge17 2.39"}, "loewdin_charges_e": {"P5": -0.11, "mean of all atoms": 0.03}, "gap_eV": {"r²SCAN+rVV10": 1.09, "HSE06-D3(BJ)": 1.44}, "band_edges_from_the_vacuum_eV": {"r²SCAN+rVV10": {"highest_filled": -4.66, "lowest_empty": -3.57}, "HSE06-D3(BJ)": {"highest_filled": -4.82, "lowest_empty": -3.38}}, "dipole_e_Å": -0.06, "positions_Å": "P5 2.02 5.76 24.80; Ge14 2.02 3.57 23.84; Ge17 0.12 6.86 23.84; Ge18 3.92 6.86 23.85"}, {"state": "H₂ in the gas", "formula": "H₂", "bonded_neighbours_Å": {"H1": "H2 0.74"}, "loewdin_charges_e": {"H1": 0.04, "mean of all atoms": 0.04}, "homo_lumo_gap_eV": {"r²SCAN+rVV10": 10.91, "HSE06-D3(BJ)": 11.48}}]}, "run_times": ["r²SCAN+rVV10 relaxation in our DFT code, with the learned potential PET-MAD choosing the steps, 5 runs (126 atoms): 213 to 809 s each on 32 vCPUs (AMD EPYC, Intel Xeon).", "r²SCAN+rVV10 single point in our DFT code, with a search for lower electronic states, 5 runs (126 atoms): 169 to 222 s each on 32 vCPUs (AMD EPYC).", "r²SCAN+rVV10 relaxation in our DFT code, with the learned potential PET-MAD choosing the steps (125 atoms): 149 s on 16 vCPUs (AMD EPYC).", "r²SCAN+rVV10 single point in our DFT code, with a search for lower electronic states (125 atoms): 262 s on 16 vCPUs (AMD EPYC).", "r²SCAN+rVV10 relaxation of a molecule in our DFT code, with the learned potential PET-MAD choosing the steps (2 atoms): 15 s on 8 vCPUs (AMD EPYC).", "r²SCAN+rVV10 single point of a molecule in our DFT code, with a search for lower electronic states (2 atoms): 18 s on 8 vCPUs (AMD EPYC).", "rev-vdW-DF2 single point in our DFT code, with a search for lower electronic states, 5 runs (126 atoms): 129 to 289 s each on 32 vCPUs (AMD EPYC 9755, Intel Xeon).", "RPBE single point in our DFT code, with a search for lower electronic states, 5 runs (126 atoms): 239 to 328 s each on 32 vCPUs (AMD EPYC 9755, Intel Xeon).", "HSE06-D3(BJ) single point in our DFT code, with a search for lower electronic states, 5 runs (126 atoms): 1,204 to 2,331 s each on 60 vCPUs (Intel Xeon).", "rev-vdW-DF2 single point in our DFT code, with a search for lower electronic states (125 atoms): 556 s on 16 vCPUs (AMD EPYC 9755).", "RPBE single point in our DFT code, with a search for lower electronic states (125 atoms): 384 s on 16 vCPUs (Intel Xeon 6975P-C).", "HSE06-D3(BJ) single point in our DFT code, with a search for lower electronic states (125 atoms): 1,728 s on 32 vCPUs (AMD EPYC 9755).", "rev-vdW-DF2 single point of a molecule in our DFT code, with a search for lower electronic states (2 atoms): 9 s on 8 vCPUs (AMD EPYC).", "RPBE single point of a molecule in our DFT code, with a search for lower electronic states (2 atoms): 6 s on 8 vCPUs (AMD EPYC).", "HSE06-D3(BJ) single point of a molecule in our DFT code, with a search for lower electronic states (2 atoms): 9 s on 8 vCPUs (AMD EPYC).", "ωB97M-V single point of a molecule in our DFT code, with a search for lower electronic states (2 atoms): 22 s on 8 vCPUs (AMD EPYC)."]}